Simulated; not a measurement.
{"formula": "Ba3Ca5", "space_group": "Cmmm", "property": "electric field gradients and quadrupole couplings", "method": {"name": "r²SCAN", "program": "dft", "known_error": "In our tests on 74 crystals, 83 quadrupole couplings of various elements lay typically 10% from the measured ones, and within 25% four times in five, though small ones can be far off."}, "notes": ["The gradients are for atoms at rest. Vzz is the tensor's principal value of largest size. A coupling is the size of eQVzz/h, for the isotope's tabulated quadrupole moment Q (Stone, IAEA, INDC(NDS)-0833, 2021). A site's number counts its element's sites in the structure's order."], "caution": "Some of these results are doubtful; see the notes after them.", "structure": {"cell": {"a": 12.015, "b": 12.231, "c": 5.573}, "sites": [["Ba", "2a", 0, 0, 0], ["Ba", "4j", 0, 0.2565, 0.5], ["Ca", "2b", 0.5, 0, 0], ["Ca", "4e", 0.25, 0.25, 0], ["Ca", "4h", 0.2603, 0, 0.5]], "relaxed_in": "r²SCAN", "starting_structure": "a calculated one from the Alexandria database"}, "values": {"sites": {"Ba1": {"Vzz_1e21_V_per_m2": -2.93, "asymmetry": 0.92, "Vzz_axis": "along a", "isotope": "137Ba", "quadrupole_coupling_size_MHz": 16.7, "highest_NQR_line_MHz": 9.48}, "Ba2": {"Vzz_1e21_V_per_m2": 1.31, "asymmetry": 0.24, "Vzz_axis": "along b", "isotope": "137Ba", "quadrupole_coupling_size_MHz": 7.48, "highest_NQR_line_MHz": 3.77}, "Ca1": {"Vzz_1e21_V_per_m2": 0.68, "asymmetry": 0.81, "isotope": "43Ca", "quadrupole_coupling_size_MHz": 0.675, "highest_NQR_line_MHz": 0.135}, "Ca2": {"Vzz_1e21_V_per_m2": -0.88, "asymmetry": 0.02, "isotope": "43Ca", "quadrupole_coupling_size_MHz": 0.866, "highest_NQR_line_MHz": 0.186}, "Ca3": {"Vzz_1e21_V_per_m2": 0.18, "asymmetry": 0.95, "isotope": "43Ca", "quadrupole_coupling_size_MHz": 0.177, "highest_NQR_line_MHz": 0.034}}}, "ground_state": {"method": "r²SCAN", "program": "dft", "energy_above_hull_meV_per_atom": 41, "magnetic_order": "none"}, "notes_on_the_results": {"notes": ["At Ca1, Ca2 and Ca3, a coarser mesh of k-points may change the gradient by up to a quarter, or by 0.04 × 10²¹ V/m² where it is small.", "Where the asymmetry is near 1, Vzz's sign and axis say little.", "The remaining notes are on the crystal's structure and ground state.", "Another structure of this formula, one from Alexandria in space group P4mm, lies 29 meV per atom below the crystal."]}, "run_times": {"this_property": ["r²SCAN single point with electric field gradients, 2 runs (8 atoms): 10 s (512 k-points) and 17 s (1,000 k-points) on 16 vCPUs (AMD EPYC)."]}}